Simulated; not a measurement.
{"material": "Si₀.₇₈₁₂₅Ge₀.₂₁₈₇₅/Si on Si₀.₆₅₆₂₅Ge₀.₃₄₃₇₅(001)", "family": "junctions of silicon, germanium and tin", "design": {"substrate": "Si0.65625Ge0.34375", "face": "001", "first": "Si0.78125Ge0.21875", "second": "Si"}, "junction": "Si₀.₇₈₁₂₅Ge₀.₂₁₈₇₅/Si on Si₀.₆₅₆₂₅Ge₀.₃₄₃₇₅(001)", "substrate": "Si0.65625Ge0.34375", "face": "001", "method": "VASP. Each layer is strained to the substrate's lattice and relaxed in r²SCAN+rVV10. Its band edges are HSE06's, plus the shift that spin–orbit coupling gives the valence edge in r²SCAN. A superlattice of the two, relaxed in r²SCAN, lines them up. An alloy's conduction edge is the centre of its lowest unfolded valley. Its valence edge comes from the centre of its cell's three top levels, split again by the standard three-band formula, with its parents' calculated splitting under this strain and the cell's own strength of spin–orbit coupling.", "check_against_measurements": {"summary": "Against 19 measured junctions on (001), the barrier for holes missed by 0.10 eV on average, which passed narrowly. Most were measured by only one laboratory each, 17 have pure silicon as one side, and only three differ in tin, by up to 10%. The four barriers for electrons all join silicon to alloys with at most 35% germanium, so those in germanium-rich or tin alloys are unchecked, as are junctions of germanium with its tin alloys, the (110) face and the gaps.", "properties": {"barrier for holes": {"bar": "met", "least_change_taken_as_resolved": "0.2 eV"}, "barrier for electrons": {"bar": "missed, with only four measured junctions against the six needed, though those were 0.05 eV off on average", "least_change_taken_as_resolved": "0.2 eV"}}}, "limits": "The atoms are at rest and the interfaces abrupt. Each layer is taken as coherent and uniform, whether or not it could be grown so. This method's gaps are mostly too small, by up to about 0.3 eV in cubic III–V compounds, 0.5 in cubic II–VI ones and 0.9 in ZnO, so it can close a narrow gap that is really open. Against the centre of the top levels in cells of 256 atoms, in r²SCAN without spin–orbit coupling, an alloy's valence edge was mostly within 0.04 eV, but up to 0.12 too low in alloys of very unlike anions, whose highest, partly localised level lay up to 0.18 above it. The small cell also mixes the valleys, so the conduction edge can lie 0.3 eV above the cell's lowest level, and is then uncertain by about 0.1.", "definition": "A barrier is the step in energy that a carrier meets in passing from the first layer into the second, as the mean of the superlattice's two interfaces. For electrons it is the second layer's conduction edge less the first's, and for holes the first layer's valence edge less the second's.", "barriers_eV": {"HSE06": {"electrons": -0.181, "holes": 0.091}, "HSE06 with spin–orbit coupling": {"electrons": -0.181, "holes": 0.109}}, "alignment_as_calculated": "of type II, with electrons in the second layer and holes in the first, whose edges lie 0.79 eV apart, though its smaller barrier is near enough to zero for the method's error to change the type", "first_layer": {"material": "Si0.78125Ge0.21875", "cell": "one special quasirandom structure of 32 atoms", "unstrained_a_by_Vegards_law_A": 5.48, "mean_strain_in_plane_percent": 0.49, "strain_along_growth_axis_percent": -0.57, "mean_tensile_stress_in_plane_GPa": 1.1, "mean_bond_lengths_A": {"Ge–Ge": 2.437, "Si–Ge": 2.394, "Si–Si": 2.362}, "band_gap_eV": {"HSE06": 0.989, "HSE06 with spin–orbit coupling": 0.968}, "HSE06_valleys_above_conduction_edge_eV": {"Δ": [0.1, 0.11, 0.0], "X": [0.21, 0.2, 0.1], "L": [0.83, 0.83, 0.83, 0.84], "Γ": [2.12]}, "splitting_of_top_two_valence_bands_from_its_parents_under_this_strain_eV": 0.048, "small_cells_own_highest_level_above_the_valence_edge_eV": 0.003, "structure_before_relaxing": {"cell_A": [[7.788, 0.0, 0.0], [0.0, 7.788, 0.0], [0.0, 0.0, 10.909]], "symbols": ["Si", "Si", "Si", "Si", "Si", "Si", "Si", "Si", "Si", "Si", "Ge", "Si", "Si", "Si", "Ge", "Si", "Si", "Si", "Si", "Si", "Si", "Si", "Si", "Ge", "Ge", "Si", "Si", "Si", "Ge", "Ge", "Ge", "Si"], "positions_A": [[0.0, 0.0, 0.682], [1.947, 0.0, 2.046], [1.947, 1.947, 3.409], [0.0, 1.947, 4.773], [0.0, 0.0, 6.137], [1.947, 0.0, 7.5], [1.947, 1.947, 8.864], [0.0, 1.947, 10.228], [0.0, 3.894, 0.682], [1.947, 3.894, 2.046], [1.947, 5.841, 3.409], [0.0, 5.841, 4.773], [0.0, 3.894, 6.137], [1.947, 3.894, 7.5], [1.947, 5.841, 8.864], [0.0, 5.841, 10.228], [3.894, 0.0, 0.682], [5.841, 0.0, 2.046], [5.841, 1.947, 3.409], [3.894, 1.947, 4.773], [3.894, 0.0, 6.137], [5.841, 0.0, 7.5], [5.841, 1.947, 8.864], [3.894, 1.947, 10.228], [3.894, 3.894, 0.682], [5.841, 3.894, 2.046], [5.841, 5.841, 3.409], [3.894, 5.841, 4.773], [3.894, 3.894, 6.137], [5.841, 3.894, 7.5], [5.841, 5.841, 8.864], [3.894, 5.841, 10.228]]}, "structure_after_relaxing": {"cell_A": [[7.788, 0.0, 0.0], [0.0, 7.788, 0.0], [0.0, 0.0, 10.898]], "symbols": ["Si", "Si", "Si", "Si", "Si", "Si", "Si", "Si", "Si", "Si", "Ge", "Si", "Si", "Si", "Ge", "Si", "Si", "Si", "Si", "Si", "Si", "Si", "Si", "Ge", "Ge", "Si", "Si", "Si", "Ge", "Ge", "Ge", "Si"], "positions_A": [[0.001, 0.009, 0.691], [1.94, 0.024, 2.029], [1.941, 1.936, 3.399], [0.003, 1.94, 4.757], [-0.003, 0.007, 6.119], [1.939, 0.021, 7.462], [1.914, 1.94, 8.832], [-0.0, 1.938, 10.221], [-0.004, 3.884, 0.687], [1.92, 3.87, 2.053], [1.937, 5.851, 3.406], [-0.02, 5.849, 4.788], [0.021, 3.888, 6.101], [1.919, 3.874, 7.487], [1.939, 5.849, 8.855], [0.004, 5.848, 10.268], [3.893, -0.013, 0.71], [5.849, -0.0, 2.049], [5.848, 1.94, 3.405], [3.892, 1.92, 4.732], [3.897, 0.012, 6.124], [5.849, 0.025, 7.467], [5.872, 1.916, 8.854], [3.893, 1.917, 10.192], [3.898, 3.907, 0.707], [5.868, 3.893, 2.074], [5.852, 5.847, 3.412], [3.915, 5.868, 4.763], [3.872, 3.884, 6.105], [5.87, 3.87, 7.495], [5.848, 5.876, 8.879], [3.889, 5.868, 10.243]]}}, "second_layer": {"material": "Si", "cell": "four atoms", "unstrained_a_by_Vegards_law_A": 5.432, "mean_strain_in_plane_percent": 1.38, "strain_along_growth_axis_percent": -1.06, "mean_tensile_stress_in_plane_GPa": 2.5, "mean_bond_lengths_A": {"Si–Si": 2.366}, "band_gap_eV": {"HSE06": 0.899, "HSE06 with spin–orbit coupling": 0.896}, "HSE06_valleys_above_conduction_edge_eV": {"Δ": [0.23, 0.23, 0.0], "X": [0.37, 0.37, 0.17], "L": [1.13, 1.13, 1.13, 1.13], "Γ": [2.24]}, "r2SCAN_splitting_of_top_two_valence_bands_eV": 0.164, "structure_before_relaxing": {"cell_A": [[3.894, 0.0, 0.0], [0.0, 3.894, 0.0], [0.0, 0.0, 5.362]], "symbols": ["Si", "Si", "Si", "Si"], "positions_A": [[0.0, 0.0, 0.67], [1.947, 0.0, 2.011], [1.947, 1.947, 3.352], [0.0, 1.947, 4.692]]}, "structure_after_relaxing": {"cell_A": [[3.894, 0.0, 0.0], [0.0, 3.894, 0.0], [0.0, 0.0, 5.374]], "symbols": ["Si", "Si", "Si", "Si"], "positions_A": [[-0.0, 0.0, 0.672], [1.947, -0.0, 2.015], [1.947, 1.947, 3.359], [0.0, 1.947, 4.702]]}}, "superlattice_before_relaxing": {"cell_A": [[7.788, 0.0, 0.0], [0.0, 7.788, 0.0], [0.0, 0.0, 32.469]], "symbols": ["Si", "Si", "Si", "Si", "Si", "Si", "Si", "Si", "Si", "Si", "Ge", "Si", "Si", "Si", "Ge", "Si", "Si", "Si", "Si", "Si", "Si", "Si", "Si", "Ge", "Ge", "Si", "Si", "Si", "Ge", "Ge", "Ge", "Si", "Si", "Si", "Si", "Si", "Si", "Si", "Ge", "Si", "Si", "Si", "Si", "Si", "Ge", "Si", "Si", "Si", "Si", "Si", "Si", "Si", "Si", "Si", "Si", "Si", "Si", "Si", "Si", "Si", "Si", "Si", "Si", "Si", "Si", "Si", "Si", "Si", "Si", "Si", "Si", "Si", "Si", "Si", "Si", "Si", "Si", "Si", "Si", "Si", "Si", "Si", "Si", "Si", "Si", "Si", "Si", "Si", "Si", "Si", "Si", "Si", "Si", "Si", "Si", "Si"], "positions_A": [[0.001, 0.009, 0.691], [1.94, 0.024, 2.029], [1.941, 1.936, 3.399], [0.003, 1.94, 4.757], [7.785, 0.007, 6.119], [1.939, 0.021, 7.462], [1.914, 1.94, 8.832], [7.788, 1.938, 10.221], [7.785, 3.884, 0.687], [1.92, 3.87, 2.053], [1.937, 5.851, 3.406], [7.768, 5.849, 4.788], [0.021, 3.888, 6.101], [1.919, 3.874, 7.487], [1.939, 5.849, 8.855], [0.004, 5.848, 10.268], [3.893, 7.775, 0.71], [5.849, 7.788, 2.049], [5.848, 1.94, 3.405], [3.892, 1.92, 4.732], [3.897, 0.012, 6.124], [5.849, 0.025, 7.467], [5.872, 1.916, 8.854], [3.893, 1.917, 10.192], [3.898, 3.907, 0.707], [5.868, 3.893, 2.074], [5.852, 5.847, 3.412], [3.915, 5.868, 4.763], [3.872, 3.884, 6.105], [5.87, 3.87, 7.495], [5.848, 5.876, 8.879], [3.889, 5.868, 10.243], [0.001, 0.009, 11.589], [1.94, 0.024, 12.926], [1.941, 1.936, 14.297], [0.003, 1.94, 15.655], [7.785, 3.884, 11.585], [1.92, 3.87, 12.951], [1.937, 5.851, 14.304], [7.768, 5.849, 15.686], [3.893, 7.775, 11.608], [5.849, 7.788, 12.947], [5.848, 1.94, 14.303], [3.892, 1.92, 15.629], [3.898, 3.907, 11.604], [5.868, 3.893, 12.972], [5.852, 5.847, 14.31], [3.915, 5.868, 15.661], [0.0, 0.0, 17.018], [1.947, 0.0, 18.362], [1.947, 1.947, 19.706], [0.0, 1.947, 21.049], [0.0, 0.0, 22.393], [1.947, 0.0, 23.736], [1.947, 1.947, 25.08], [0.0, 1.947, 26.423], [0.0, 0.0, 27.767], [1.947, 0.0, 29.11], [1.947, 1.947, 30.454], [0.0, 1.947, 31.797], [0.0, 3.894, 17.018], [1.947, 3.894, 18.362], [1.947, 5.841, 19.706], [0.0, 5.841, 21.049], [0.0, 3.894, 22.393], [1.947, 3.894, 23.736], [1.947, 5.841, 25.08], [0.0, 5.841, 26.423], [0.0, 3.894, 27.767], [1.947, 3.894, 29.11], [1.947, 5.841, 30.454], [0.0, 5.841, 31.797], [3.894, 0.0, 17.018], [5.841, 0.0, 18.362], [5.841, 1.947, 19.706], [3.894, 1.947, 21.049], [3.894, 0.0, 22.393], [5.841, 0.0, 23.736], [5.841, 1.947, 25.08], [3.894, 1.947, 26.423], [3.894, 0.0, 27.767], [5.841, 0.0, 29.11], [5.841, 1.947, 30.454], [3.894, 1.947, 31.797], [3.894, 3.894, 17.018], [5.841, 3.894, 18.362], [5.841, 5.841, 19.706], [3.894, 5.841, 21.049], [3.894, 3.894, 22.393], [5.841, 3.894, 23.736], [5.841, 5.841, 25.08], [3.894, 5.841, 26.423], [3.894, 3.894, 27.767], [5.841, 3.894, 29.11], [5.841, 5.841, 30.454], [3.894, 5.841, 31.797]]}, "superlattice_after_relaxing": {"cell_A": [[7.788, 0.0, 0.0], [0.0, 7.788, 0.0], [0.0, 0.0, 32.469]], "symbols": ["Si", "Si", "Si", "Si", "Si", "Si", "Si", "Si", "Si", "Si", "Ge", "Si", "Si", "Si", "Ge", "Si", "Si", "Si", "Si", "Si", "Si", "Si", "Si", "Ge", "Ge", "Si", "Si", "Si", "Ge", "Ge", "Ge", "Si", "Si", "Si", "Si", "Si", "Si", "Si", "Ge", "Si", "Si", "Si", "Si", "Si", "Ge", "Si", "Si", "Si", "Si", "Si", "Si", "Si", "Si", "Si", "Si", "Si", "Si", "Si", "Si", "Si", "Si", "Si", "Si", "Si", "Si", "Si", "Si", "Si", "Si", "Si", "Si", "Si", "Si", "Si", "Si", "Si", "Si", "Si", "Si", "Si", "Si", "Si", "Si", "Si", "Si", "Si", "Si", "Si", "Si", "Si", "Si", "Si", "Si", "Si", "Si", "Si"], "positions_A": [[-0.006, 0.004, 0.679], [1.942, 0.023, 2.008], [1.941, 1.933, 3.388], [0.004, 1.939, 4.75], [7.786, 0.007, 6.116], [1.939, 0.021, 7.46], [1.914, 1.939, 8.832], [7.789, 1.936, 10.225], [7.784, 3.89, 0.693], [1.923, 3.872, 2.049], [1.94, 5.855, 3.398], [7.769, 5.849, 4.781], [0.022, 3.888, 6.096], [1.918, 3.873, 7.486], [1.938, 5.849, 8.856], [0.005, 5.85, 10.274], [3.901, 7.791, 0.687], [5.847, 7.787, 2.041], [5.849, 1.939, 3.399], [3.891, 1.918, 4.725], [3.897, 0.012, 6.122], [5.85, 0.026, 7.466], [5.874, 1.914, 8.856], [3.892, 1.916, 10.195], [3.899, 3.892, 0.693], [5.866, 3.895, 2.073], [5.85, 5.85, 3.409], [3.914, 5.87, 4.761], [3.871, 3.883, 6.1], [5.871, 3.869, 7.493], [5.849, 5.877, 8.881], [3.888, 5.869, 10.247], [0.002, 0.01, 11.601], [1.942, 0.025, 12.945], [1.943, 1.944, 14.315], [-0.002, 1.942, 15.664], [7.784, 3.882, 11.588], [1.918, 3.867, 12.955], [1.938, 5.842, 14.315], [7.763, 5.845, 15.69], [3.891, 7.775, 11.616], [5.846, 7.789, 12.955], [5.845, 1.942, 14.312], [3.896, 1.946, 15.654], [3.897, 3.907, 11.609], [5.87, 3.891, 12.975], [5.85, 5.844, 14.313], [3.919, 5.841, 15.672], [-0.005, 0.004, 17.02], [1.95, 0.0, 18.353], [1.948, 1.948, 19.698], [0.002, 1.946, 21.046], [0.001, -0.001, 22.39], [1.947, -0.0, 23.736], [1.947, 1.947, 25.08], [0.0, 1.948, 26.424], [0.001, -0.001, 27.765], [1.944, 0.0, 29.114], [1.944, 1.945, 30.463], [-0.006, 1.949, 31.807], [-0.005, 3.889, 17.013], [1.949, 3.894, 18.349], [1.948, 5.84, 19.697], [0.0, 5.841, 21.043], [0.001, 3.894, 22.389], [1.947, 3.895, 23.735], [1.947, 5.841, 25.08], [0.001, 5.84, 26.423], [0.001, 3.895, 27.771], [1.947, 3.894, 29.119], [1.943, 5.844, 30.463], [-0.001, 5.839, 31.814], [3.898, 0.002, 17.006], [5.838, 0.005, 18.362], [5.84, 1.948, 19.708], [3.892, 1.947, 21.048], [3.893, -0.001, 22.391], [5.841, -0.0, 23.735], [5.841, 1.947, 25.08], [3.894, 1.947, 26.426], [3.893, -0.0, 27.77], [5.844, -0.001, 29.11], [5.844, 1.945, 30.452], [3.901, 1.926, 31.789], [3.899, 3.891, 17.008], [5.839, 3.888, 18.358], [5.84, 5.84, 19.699], [3.894, 5.841, 21.045], [3.893, 3.895, 22.391], [5.841, 3.894, 23.735], [5.841, 5.841, 25.08], [3.894, 5.841, 26.425], [3.893, 3.895, 27.771], [5.841, 3.896, 29.115], [5.845, 5.844, 30.46], [3.895, 5.864, 31.796]]}, "run_times": ["r²SCAN+rVV10 relaxation of a strained layer in VASP, 2 runs (4 to 32 atoms): 59 to 1,288 s each on 16 vCPUs (AMD EPYC, Intel Xeon).", "r²SCAN and HSE06 levels of a strained layer in VASP, 2 runs (4 to 32 atoms): 20 to 932 s each on 16 vCPUs (Intel Xeon).", "r²SCAN levels of a strained layer, without and with spin–orbit coupling, in VASP, 2 runs (4 to 32 atoms): 27 to 269 s each on 16 vCPUs (AMD EPYC, Intel Xeon).", "r²SCAN relaxation of the superlattice in VASP (96 atoms): 286 s on 60 vCPUs (AMD EPYC)."]}